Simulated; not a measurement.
{"formula": "SrBrF", "space_group": "P4/nmm", "property": "Seebeck coefficient against doping and temperature", "of": {"carriers": "holes"}, "method": {"name": "Boltzmann equation at a constant relaxation time, on HSE06's bands with spin–orbit coupling, as our own script fitted them to its levels and r²SCAN's", "program": "The DFT code and BoltzTraP2 26.3.1", "known_error": "In our only tests with gaps over 1 eV in r²SCAN, on three oxides and TiCoSb, whose gaps reach 2.2 eV, it fell short of all 14 measured coefficients, typically by a third."}, "notes": ["BoltzTraP2 interpolated the bands from 78 k-points that symmetry leaves distinct, and misses further points near the edges by about 1 meV.", "Each mass is that of one parabolic band with as many holes and the same conductivity or Seebeck coefficient.", "The values without an axis are for grains of all orientations side by side.", "While one sign of carrier conducts, the coefficient depends on how the relaxation time changes with energy, and not on its length. The second set of values has scattering in proportion to the density of states, which in doped crystals missed measurements by more, nearly always falling short, and sometimes had the wrong sign.", "Doping only moves the Fermi level in the static crystal's bands, which is crude at 10²¹ per cm³. Phonon drag and polarons are left out, and whether the crystal can be so doped or so heated isn't calculated.", "The remaining notes are on the crystal's structure and ground state.", "The gap of a halide in r²SCAN is typically 25 to 35% too narrow, by our tests."], "caution": "Some of these results are doubtful; see the notes after them.", "values": {"net_doping_per_cm3": [1e+18, 1e+19, 1e+20, 1e+21], "seebeck_coefficient_microvolt_per_K": {"300 K": [613, 415, 226, 94], "600 K": [742, 544, 350, 181], "900 K": [813, 615, 418, 232]}, "seebeck_coefficient_with_scattering_by_density_of_states_microvolt_per_K": {"300 K": [536, 339, 152, 17], "600 K": [650, 452, 257, 91], "900 K": [726, 527, 331, 152]}, "seebeck_coefficient_by_axis_microvolt_per_K": {"a": {"300 K": [609, 412, 221, 87], "600 K": [738, 540, 346, 180], "900 K": [813, 615, 418, 234]}, "c": {"300 K": [701, 505, 329, 162], "600 K": [788, 590, 392, 189], "900 K": [814, 616, 417, 217]}}, "conductivity_over_relaxation_time_1e18_per_ohm_m_s": {"300 K": [0.011, 0.11, 0.99, 6.2], "600 K": [0.0065, 0.065, 0.63, 5.2], "900 K": [0.005, 0.05, 0.49, 4.5]}, "conductivity_over_relaxation_time_by_axis_1e18_per_ohm_m_s": {"a": {"300 K": [0.016, 0.15, 1.4, 8.3], "600 K": [0.009, 0.089, 0.87, 7.0], "900 K": [0.0068, 0.068, 0.67, 6.1]}, "c": {"300 K": [0.0013, 0.013, 0.13, 1.9], "600 K": [0.0015, 0.015, 0.15, 1.6], "900 K": [0.0013, 0.013, 0.13, 1.2]}}, "fermi_level_below_the_valence_band_top_eV": {"300 K": [-0.12, -0.06, 0.0, 0.09], "600 K": [-0.32, -0.2, -0.08, 0.06], "900 K": [-0.55, -0.37, -0.19, 0.0]}, "conductivity_mass_in_electron_masses": {"300 K": [2.6, 2.6, 2.9, 4.6], "600 K": [4.3, 4.4, 4.5, 5.4], "900 K": [5.7, 5.7, 5.7, 6.3]}, "seebeck_mass_in_electron_masses": {"300 K": [2.5, 2.5, 2.6, 3.4], "600 K": [3.4, 3.4, 3.5, 4.1], "900 K": [4.0, 4.0, 4.0, 4.2]}, "highest_power_factor_over_relaxation_time_1e10_W_per_m_K2_s": {"300 K": 5.7, "600 K": 17, "900 K": 24}, "doping_at_that_power_factor_per_cm3": {"300 K": 3e+20, "600 K": 1e+21, "900 K": 1e+21}, "seebeck_coefficient_at_that_power_factor_microvolt_per_K": {"300 K": 155, "600 K": 181, "900 K": 232}, "gap_of_these_bands_eV": 6.28}, "structure": {"origin_choice": 2, "cell": {"a": 4.218, "c": 7.408}, "sites": [["Sr", "2c", 0.25, 0.25, 0.1836], ["Br", "2c", 0.25, 0.25, 0.65], ["F", "2a", 0.75, 0.25, 0]], "relaxed_in": "r²SCAN", "starting_structure": "a calculated one from the Materials Project"}, "ground_state": {"method": "r²SCAN", "program": "dft", "energy_above_hull_meV_per_atom": 0, "magnetic_order": "none"}, "notes_on_the_results": {"notes": ["The bands are r²SCAN's, corrected by a fit to HSE06's own levels at 51 k-points. Near the edges the fit misses a point that is left out of it by about 6 meV, on average.", "The bands have a gap of 6.28 eV, against a gap of 5.69 eV in r²SCAN with spin–orbit coupling.", "Within 0.3 eV of their top, the valence bands have maxima at Γ (one valley) and at Γ (one valley, 0.09 eV lower).", "The highest power factor is sought among the dopings of 10¹⁷ to 10²¹ per cm³ that give the coefficient the carriers' own sign, and leave the Fermi level within 0.5 eV of the gap. At 600 and 900 K it is still rising at one of those limits."]}, "run_times": {"this_property": ["r²SCAN+SOC single point with band energies, 3 runs (6 atoms, 64 k-points): from 9 s (bands at 12 k-points) to 17 s (bands at 40 k-points) on 4 vCPUs (AMD EPYC), summing to 37 s.", "r²SCAN+SOC single point with band energies (6 atoms, 64 k-points, bands at 43 k-points): 11 s on 16 vCPUs (AMD EPYC).", "Gaussian-process model of a hybrid's correction to the bands, 3 runs: 1 to 2 s each on 4 vCPUs, summing to 4 s.", "HSE06+SOC single point with band energies, 2 runs (6 atoms, 75 k-points, light settings): 40 s (bands at 22 k-points) and 45 s (bands at 17 k-points) on 16 vCPUs (AMD EPYC).", "BoltzTraP2, band interpolation and Boltzmann transport (6 atoms, 8 bands, 78 irreducible k-points): 5 s on 4 vCPUs (Intel Xeon).", "BoltzTraP2, band interpolation and search for valleys (6 atoms, 8 bands, 78 irreducible k-points): 3 s on 4 vCPUs (AMD EPYC).", "Together these used 29 vCPU-minutes."]}}